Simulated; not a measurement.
{"formula": "LiNdGeO4", "space_group": "Pbcn", "property": "effective masses", "method": {"name": "r²SCAN without spin–orbit coupling or phonons, as the bare bands' conductivity masses, averaged over each edge's carriers at 300 K", "program": "Our DFT code and BoltzTraP2 26.3.1"}, "notes": ["A carrier's mass is the harmonic mean over directions.", "The distance to the next band is the least at one k-point, among the states within 0.1 eV of the edge.", "Real 4f levels, which are left out, can lie within the gap, and then take the place of a band edge.", "The remaining notes are on the crystal's structure and ground state.", "Nd is calculated as trivalent, with its 4f electrons held in the core, so their moment and levels are left out. Its PAW file is pslibrary's, regenerated with an added f projector that was set by agreement with VASP.", "The gap in r²SCAN is usually too narrow, but the 4f levels that are left out, above all Pr's and Tb's, can really lie inside a wide gap, and make the real one narrower still."], "caution": "Some of these results are doubtful; see the notes after them.", "values": {"electron_mass_mₑ": 0.49, "electron_masses_by_direction_mₑ": {"along a": 0.44, "along b": 0.48, "along c": 0.57}, "electron_density_of_states_mass_mₑ": 0.48, "effective_density_of_conduction_states_at_300_K_per_cm3": 8.3e+18, "conduction_bottom_at": "Γ", "distance_to_the_next_conduction_band_eV": 0.41, "hole_mass_mₑ": 3.7, "hole_masses_by_direction_mₑ": {"along a": 2.4, "along c": 2.8, "along b": 25}, "hole_density_of_states_mass_mₑ": 4.3, "effective_density_of_valence_states_at_300_K_per_cm3": 2.3e+20, "valence_top_at": "Γ", "distance_to_the_next_valence_band_eV": 0.0}, "structure": {"cell": {"a": 5.105, "b": 11.95, "c": 5.403}, "sites": [["Li", "4c", 0, 0.2334, 0.25], ["Nd", "4c", 0, 0.887, 0.25], ["Ge", "4c", 0, 0.611, 0.25], ["O", "8d", 0.1755, 0.2973, 0.5473], ["O", "8d", 0.2506, 0.0431, 0.4136]], "relaxed_in": "r²SCAN", "starting_structure": "a measured one from the Crystallography Open Database"}, "ground_state": {"method": "r²SCAN", "program": "our DFT code", "energy_above_hull_meV_per_atom": 0, "magnetic_order_without_4f_moments": "none"}, "notes_on_the_results": {"on_the_method": {"known_error": "We have no test on bands as narrow as its holes', whose masses depend strongly on the functional, and whose real carriers often hop as small polarons."}}, "run_times": {"this_property": ["Our DFT code, r²SCAN single point with band energies, 5 runs (28 atoms, 36 k-points): from 12 s (bands at 40 k-points) to 29 s (bands at 320 k-points) on 16 vCPUs (AMD EPYC), summing to 1.9 min.", "Our DFT code, r²SCAN single point with band energies (28 atoms, 36 k-points, bands at 4 k-points): 14 s on 4 vCPUs (AMD EPYC).", "BoltzTraP2, band interpolation and Boltzmann transport (28 atoms, 11 bands, 284 irreducible k-points): 12 s on 4 vCPUs (AMD EPYC).", "Together these used 32 vCPU-minutes."]}}